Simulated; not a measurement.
{"formula": "CaRuB4", "space_group": "Pbam", "property": "Bader charges", "method": {"name": "r²SCAN, with Bader's analysis of the density", "program": "our DFT code", "known_error": "In our tests on over 100 crystals, our DFT code's and VASP's mean charges of an element differed by 0.01 e in the median, and by about 0.3 e at most, in perchlorates, where our DFT code's match a calculation with all the electrons."}, "notes": ["Sites are numbered by element in the order of the structure's list, and are given only where an element's atoms differ by 0.05 e or more.", "A Bader charge is not an oxidation state: in a salt it's usually smaller, and in an alloy it also counts how the atoms share the space.", "Our own script averages the atoms' charges, and gives any maximum of the density on a bond between two like atoms of a non-metal or metalloid to those atoms.", "Electrons between the atoms, as in an electride, count as an atom's unless the density has a maximum there."], "structure": {"cell": {"a": 5.963, "b": 11.548, "c": 3.523}, "sites": [["Ca", "4g", 0.1285, 0.1506, 0], ["Ru", "4g", 0.1337, 0.4131, 0], ["B", "4h", 0.0249, 0.6914, 0.5], ["B", "4h", 0.1124, 0.5468, 0.5], ["B", "4h", 0.1364, 0.9691, 0.5], ["B", "4h", 0.2152, 0.8156, 0.5]], "relaxed_in": "r²SCAN", "starting_structure": "a calculated one from the Alexandria database"}, "values": {"mean_charges_e": {"Ca": 1.38, "Ru": 0.16, "B": -0.38}, "charges_of_unlike_sites_e": {"B1": -0.38, "B2": -0.41, "B3": -0.35, "B4": -0.4}, "mean_basin_volumes_Å3": {"Ca": 10.8, "Ru": 14.2, "B": 8.9}}, "ground_state": {"method": "r²SCAN", "program": "our DFT code", "energy_above_hull_meV_per_atom": 27, "magnetic_order": "none"}, "run_times": {"this_property": ["Our DFT code, r²SCAN single point with Bader charges (24 atoms, 360 k-points): 37 s on 16 vCPUs (Intel Xeon)."]}}